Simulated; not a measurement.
{"formula": "Pd2RhSe2", "space_group": "Ibam", "property": "band gap", "method": {"name": "HSE06, without phonons or spin–orbit coupling", "program": "dft", "known_error": "In our tests HSE06 closed several narrow gaps, of up to 0.3 eV, and an optical one of 0.75 eV. A zero can also be false where the real crystal has a lower symmetry."}, "notes": ["The calculation keeps the crystal's symmetry, so it could miss a gap that needs orbitals or charges to order, or atoms to pair."], "structure": {"cell": {"a": 6.136, "b": 10.426, "c": 5.332}, "sites": [["Pd", "8j", 0.1235, 0.3858, 0], ["Rh", "4a", 0, 0, 0.25], ["Se", "8j", 0.2259, 0.1449, 0]], "relaxed_in": "r²SCAN", "starting_structure": "a calculated one from the Alexandria database"}, "values": {"band_gap_eV": 0.0}, "ground_state": {"method": "r²SCAN", "program": "dft", "energy_above_hull_meV_per_atom": 31, "band_gap_eV": 0.0, "magnetic_order": "none"}, "run_times": {"this_property": ["HSE06 single point with band energies (10 atoms, 5×5×5 k-mesh, bands at 11 k-points): 37 s on 16 vCPUs (AMD EPYC).", "HSE06 single point (10 atoms, 5×5×5 k-mesh): 32 s on 16 vCPUs (AMD EPYC).", "Together these used 18 vCPU-minutes."]}}